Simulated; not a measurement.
{"formula": "SnSe2", "space_group": "R-3m", "property": "electric field gradients and quadrupole couplings", "method": {"name": "r²SCAN+rVV10", "program": "dft", "known_error": "In our tests on 74 crystals, 83 quadrupole couplings of various elements lay typically 10% from the measured ones, and within 25% four times in five, though small ones can be far off."}, "notes": ["The gradients are for atoms at rest. Vzz is the tensor's principal value of largest size.", "Spin–orbit coupling is left out, which can move the gradients at and beside Sn. In our tests it moved some heavy elements' by next to nothing, and Bi's in Bi₂Se₃ by over half."], "caution": "The crystal's structure or ground state is in some doubt; see the notes after the results.", "values": {"sites": {"Sn": {"Vzz_1e21_V_per_m2": 0.092, "asymmetry": 0.0}, "Se": {"Vzz_1e21_V_per_m2": -8.68, "asymmetry": 0.0, "Vzz_axis": "along c"}}}, "structure": {"cell": {"a": 3.824, "c": 19.029}, "sites": [["Sn", "3a", 0, 0, 0], ["Se", "6c", 0, 0, 0.2506]], "relaxed_in": "r²SCAN+rVV10", "starting_structure": "a calculated one from the Alexandria database"}, "ground_state": {"method": "r²SCAN+rVV10", "program": "dft", "energy_above_hull_meV_per_atom": 6, "magnetic_order": "none"}, "notes_on_the_results": {"notes": ["By Löwdin's projections, Se's p orbital along the axis of Vzz holds 1.58 electrons, and the two across it 1.43 each on average. These counts move charge from anions to cations, so they compare only between sites with like neighbours, and to about 0.03 electron. In our tests an imbalance of under 0.2 electron followed the gradient poorly.", "The remaining notes are on the crystal's structure and ground state.", "The crystal's relaxation began in space group C2/m with 3 atoms in the primitive cell, and ended within 0.03 Å of the higher symmetry of space group R-3m.", "The crystal lies 6 meV per atom above another structure of this formula, a measured one (COD 1548807) in space group P-3m1.", "At its size, the gap in r²SCAN+rVV10 is typically 20 to 40% too narrow, by our tests, and can be under half the real one."]}, "run_times": {"this_property": ["r²SCAN+rVV10 single point with electric field gradients (3 atoms, 500 k-points): 7 s on 4 vCPUs (AMD EPYC).", "r²SCAN+rVV10 single point (3 atoms, 500 k-points): 7 s on 4 vCPUs (AMD EPYC).", "Together these used 56 vCPU-seconds."]}}